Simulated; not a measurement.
{"title": "On chlorinated monoclinic HfO₂(-111), with 9.2 Cl per nm², one Hf atom takes 1 NMe₃", "sort": "ligand addition", "process": "A model of a step in thermal atomic layer etching. Materials and reagents are varied systematically, so this pair needn't be a known or workable etch.", "surface": "chlorinated monoclinic HfO₂(-111), with 9.2 Cl per nm². The reacting atom is one of the top Hf atoms, chosen for its bonds to Cl. As prepared it has 4 O and 3 Cl as neighbours, of which no Cl is terminal. But the starting surface here is a rebuilt form that a search found, 0.76 eV below the prepared one in r²SCAN+rVV10, in which the Hf atom has already come out onto the surface, 3.2 Å from its site, and has 5 Cl and 1 O as neighbours. Some O and Cl have also changed sites.", "notation": "Each energy is that of its equation's right side less the left, so it's negative where energy is released. What isn't in square brackets is a gas. NMe₃ is trimethylamine.", "series": [{"series": "On chlorides, heavier halides and chlorinated surfaces, a metal atom takes 1 NMe₃", "what_changes": "the surface", "here": "chlorinated monoclinic HfO₂(-111), with 9.2 Cl per nm²"}, {"series": "On chlorinated monoclinic HfO₂(-111), with 9.2 Cl per nm², one Hf atom takes 1 of a neutral base", "what_changes": "the ligand", "here": "NMe₃"}, {"series": "On chlorinated monoclinic HfO₂(-111), with 9.2 Cl per nm², one Hf atom takes one NMe₃ after another", "what_changes": "their number", "here": 1}], "method": {"slab": "The slab was cut from the bulk crystal, with 3 trilayers, of which the lowest is held. Some of the top layer's O were each exchanged for two Cl, at places that were sought with the learned potential PET-MAD and ranked in r²SCAN+rVV10. Its back has the same ending, which is held too. For this record DFT relaxed all but the 42 held atoms of the slab's 120 (Hf₃₆O₆₀Cl₂₄), in a periodic cell of 11.87 by 12.09 Å at 114° (1.31 nm²) that is 30 Å high.", "dft": "Plane-wave PAW DFT in our DFT code, with a cutoff of 570 eV (around which the plane waves fade out), the Γ point alone, Gaussian smearing of 0.02 eV and a dipole correction. Each gas is one molecule in a box, at the same cutoff. Structures were converged on r²SCAN+rVV10's own forces, to 0.03 eV/Å unless a doubt says otherwise, by our optimiser, in which a learned potential only chooses the next point. Each energy is then a single point with a search for lower electronic states, magnetic ones included. The values in HSE06-D3(BJ), rev-vdW-DF2, RPBE and ωB97M-V are such single points on r²SCAN+rVV10's structures, and not those methods' own minima or saddles. RPBE has no dispersion term, so can put a state that dispersion binds, as it does a large adsorbed molecule, far too high.", "search": "Each changed surface was searched with the potential PET-MAD-S 1.6, learned from r²SCAN without spin, with D3(BJ) added, in 288 to 528 relaxations from random starts, short hot dynamics, ligands placed anew and hops of anions. Only forms in which every ligand is whole and bonded to the reacting atom, and no other metal atom has moved by over 1.6 Å, were counted. Those counts include a deeper search, from new starts and with more moves of anions, for the starting surface, the surface with 1 NMe₃ on its Hf atom and the surface without its Hf atom and 4 Cl. The prepared surface stays the start unless DFT puts another form over 0.1 eV lower. The vacancy was also searched without the limit on moves, which gained 0.1 eV at most. More starts were then made from these states' forms and their relatives' (with other ligands, or more or fewer, on this slab or a like one), and most were first relaxed and ranked with a second learned potential. Such a start led DFT to the given form of [the starting surface]. This record's counts and times leave out that ranking, and the starts that weren't kept. Molecules' shapes and spins were searched with the learned potential OrbMol-v2. DFT relaxed the lowest one or few of each, and its own lowest is given. A lower form may exist."}, "known_errors": ["This sort of step hasn't been checked against measurements on surfaces.", "A search with twice the effort and another seed led DFT to a form of one of the changed surfaces over 0.1 eV lower in 11 of 46 repeated cases (by up to 1.33 eV). Those repeats were made without any deeper search. On halides, slabs with 1.5 to 2.1 times the atoms changed 12 cases' energies by 0.076 eV on average (2.1% of their mean size), and by at most 0.22. VASP, on the same structures and where it found the same total moments, changed 26 cases' energies by 0.035 eV on average (1.3% of their mean size), and by at most 0.18. A finer k-mesh changed 24 cases' energies by 0.007 eV on average (0.2% of their mean size), and by at most 0.08.", "With two or more ligands on the atom, one search alone can miss a far lower form. ", "Molecules and crystals passed our check of the changes between like cases, against measured or tabulated enthalpies, which include the vibrations that these energies lack. r²SCAN+rVV10's mean errors, with their shares of the enthalpies' mean size, were 0.17 eV (5%) for 19 sublimations of halides, 0.10 eV (9%) for 13 gaseous dimers and adducts, 0.31 eV (33%) for 9 gas reactions that each exchange two to four F for Cl (half of it from InF₃ alone) and 0.33 eV (35%) for 4 reactions that form gaseous acetylacetonates. In the first two groups its values mostly lie above the enthalpies. On r²SCAN+rVV10's structures the four shares were 4, 8, 50 and 52% in HSE06-D3(BJ); 11, 10, 39 and 46% in rev-vdW-DF2; 43, 42, 41 and 53% in RPBE; 4, 5, 35 and 24% in ωB97M-V.", "Energies are electronic ones, extrapolated to no smearing, with no zero-point, thermal or entropy terms and no spin–orbit coupling. They hold for this slab and coverage, and the slab's size wasn't varied for this case.", "These are differences between minima. No barrier was calculated, nor any decomposition of the ligands, and each gas is the one written molecule, though some would condense or form larger ones."], "doubts": ["Its Cl are crowded, as close as about 3 Å, so taking one off also releases strain."], "values": [{"quantity": "energy to take up the last ligand", "definition": "[the starting surface] + NMe₃ → [the surface with 1 NMe₃ on its Hf atom]", "eV": {"r²SCAN+rVV10": -0.64, "HSE06-D3(BJ)": -0.56, "rev-vdW-DF2": -0.58, "RPBE": -0.17, "ωB97M-V": -0.61}, "agreement": "The 4 methods with dispersion agree on the sign, and span 0.08 eV, or 12% of r²SCAN+rVV10's value. RPBE, without dispersion, has the same sign as r²SCAN+rVV10."}, {"quantity": "energy for the atom to leave with its ligands", "definition": "[the surface with 1 NMe₃ on its Hf atom] → [the surface without its Hf atom and 4 Cl] + HfCl₄(NMe₃)", "eV": {"r²SCAN+rVV10": 1.83, "HSE06-D3(BJ)": 2.05, "rev-vdW-DF2": 1.49, "ωB97M-V": 1.97}}, {"quantity": "energy for the atom to leave as its plain halide", "definition": "[the starting surface] → [the surface without its Hf atom and 4 Cl] + HfCl₄", "eV": {"r²SCAN+rVV10": 2.27, "HSE06-D3(BJ)": 2.53, "rev-vdW-DF2": 1.85, "RPBE": 0.02, "ωB97M-V": 2.51}, "agreement": "The 4 methods with dispersion agree on the sign, and span 0.68 eV, or 30% of r²SCAN+rVV10's value."}, {"quantity": "energy of the whole removal from this site", "definition": "[the starting surface] + NMe₃ → [the surface without its Hf atom and 4 Cl] + HfCl₄(NMe₃)", "eV": {"r²SCAN+rVV10": 1.18, "HSE06-D3(BJ)": 1.49, "rev-vdW-DF2": 0.91, "ωB97M-V": 1.36}}], "notes": ["With 1 NMe₃, 1 of the surface's own O has changed site. That state's energy includes this, on which the methods can differ much.", "With 1 NMe₃, the Hf atom has moved 4.0 Å from its place in the rebuilt surface, and is already partly removed.", "Around the vacancy, 1 of the surface's own O has changed site. That state's energy includes this, on which the methods can differ much."], "states": {"about": "All of these are r²SCAN+rVV10's, unless a key names another method. An atom's number is its place in the cell, and a bonded neighbour is any atom within about 1.3 times the sum of the covalent radii. A slab's gap and edges are those of the whole thin slab at its k-points, surface states and underside included, so they aren't the material's own. Where a molecule has no bound empty level, its LUMO is a state of its box. The dipole is the whole cell's, and is positive where its positive end is on top. Numbers differ from state to state. Positions are those of the reacting atom, its ligands and their bonded neighbours, or of the atoms around a vacancy, with the vacuum along +z.", "each": [{"state": "the starting surface", "formula": "Hf₃₆O₆₀Cl₂₄", "other_starts_relaxed_by_dft_lie_higher_by_eV": [0.72, 0.72, 0.75, 0.76], "bonded_neighbours_Å": {"Hf107": "O104 2.06, Cl109 2.29, Cl110 2.34, Cl120 2.50, Cl114 2.52, Cl116 2.86"}, "bonds_that_tie_it_to_the_surface_Å": {"Hf107": [2.06, 2.5, 2.52, 2.86]}, "bader_charges_e": {"Hf107": 2.5}, "gap_eV": {"r²SCAN+rVV10": 3.55, "HSE06-D3(BJ)": 4.51}, "band_edges_from_the_vacuum_eV": {"r²SCAN+rVV10": {"highest_filled": -7.9, "lowest_empty": -4.36}, "HSE06-D3(BJ)": {"highest_filled": -8.5, "lowest_empty": -4.0}}, "dipole_e_Å": -0.1, "positions_Å": "O104 6.71 9.08 15.71; Hf107 6.29 8.54 17.65; Cl109 7.94 8.76 19.23; Cl110 4.61 7.65 19.00; Cl114 7.03 6.25 16.92; Cl116 3.93 8.69 16.04; Cl120 5.54 10.93 17.63"}, {"state": "the surface with 1 NMe₃ on its Hf atom", "formula": "Hf₃₆C₃H₉NO₆₀Cl₂₄", "other_starts_relaxed_by_dft_lie_higher_by_eV": [0.21, 0.3, 2.36, 2.36, 2.41, 2.46], "bonded_neighbours_Å": {"Hf107": "Cl114 2.35, Cl116 2.35, Cl113 2.48, Cl111 2.51, Cl119 2.58, N121 2.40"}, "bonds_that_tie_it_to_the_surface_Å": {"Hf107": [2.48, 2.51, 2.58]}, "ligands'_bonds_to_metal_atoms_Å": ["NMe₃: N121–Hf107 2.40"], "rise_from_its_starting_place_Å": 1.25, "bader_charges_e": {"Hf107": 2.5, "N121": -1.11, "sum over the ligands": 0.11}, "gap_eV": {"r²SCAN+rVV10": 3.62, "HSE06-D3(BJ)": 4.6}, "band_edges_from_the_vacuum_eV": {"r²SCAN+rVV10": {"highest_filled": -6.57, "lowest_empty": -2.95}, "HSE06-D3(BJ)": {"highest_filled": -7.19, "lowest_empty": -2.58}}, "dipole_e_Å": 0.93, "positions_Å": "Hf107 9.03 5.88 18.90; Cl111 9.95 3.78 17.88; Cl113 10.67 7.18 17.56; Cl114 7.93 7.84 19.59; Cl116 10.58 5.70 20.65; Cl119 7.25 5.80 17.03; N121 7.54 4.62 20.29; C122 6.16 4.53 19.73; C123 7.42 5.25 21.63; C124 8.04 3.23 20.50; H125 5.77 5.53 19.57; H126 5.52 4.00 20.44; H127 6.18 3.99 18.79; H128 8.40 5.31 22.10; H129 7.00 6.25 21.53; H130 6.76 4.63 22.25; H131 7.37 2.71 21.19; H132 9.04 3.27 20.92; H133 8.05 2.70 19.55"}, {"state": "NMe₃", "formula": "C₃H₉N", "bader_charges_e": {"N1": -1.03}}, {"state": "the surface without its Hf atom and 4 Cl", "formula": "Hf₃₅O₆₀Cl₂₀", "other_starts_relaxed_by_dft_lie_higher_by_eV": [0.0, 0.34, 0.34, 0.5], "bonded_neighbours_Å": {"Cl115": "Hf94 2.48, Hf101 2.60", "O104": "Hf88 1.93, Hf101 1.98", "Hf101": "O104 1.98, O98 1.98, O77 2.00, O93 2.15, O87 2.29, Cl115 2.60", "Hf94": "O99 2.06, O85 2.11, O82 2.12, O93 2.16, O73 2.22, Cl115 2.48, Cl111 2.68", "Cl108": "Hf59 2.53, Hf89 2.55", "Cl109": "Hf95 2.54, Hf100 2.62", "Hf89": "O105 2.04, O80 2.05, O85 2.20, O83 2.25, O71 2.34, Cl114 2.38, Cl108 2.55", "Hf88": "O104 1.93, O84 2.08, O92 2.14, O79 2.20, O72 2.24, O87 2.26, Cl113 2.69"}, "gap_eV": {"r²SCAN+rVV10": 3.48, "HSE06-D3(BJ)": 4.45}, "dipole_e_Å": 0.34, "positions_Å": "Hf88 2.24 9.04 14.48; Hf89 7.80 5.41 14.71; Hf94 8.46 9.37 14.71; Hf101 5.12 10.62 14.81; O104 3.85 9.27 15.52; Cl108 5.81 6.82 13.96; Cl109 3.71 5.14 16.27; Cl115 6.57 9.03 16.29"}, {"state": "HfCl₄(NMe₃)", "formula": "HfC₃H₉NCl₄", "bonded_neighbours_Å": {"Hf1": "Cl3 2.34, Cl5 2.34, Cl2 2.34, Cl4 2.34, N6 2.47"}, "bader_charges_e": {"Hf1": 2.44, "Cl2": -0.63, "Cl3": -0.63, "Cl4": -0.63, "Cl5": -0.63, "N6": -1.1}, "homo_lumo_gap_eV": {"r²SCAN+rVV10": 5.28, "HSE06-D3(BJ)": 6.24}, "positions_Å": "Hf1 8.42 8.47 9.10; Cl2 6.97 7.81 7.39; Cl3 8.54 6.39 10.15; Cl4 7.55 9.63 10.94; Cl5 10.71 8.65 8.64; N6 8.30 10.68 8.00; C7 9.13 11.67 8.71; C8 6.90 11.18 7.97; C9 8.78 10.60 6.60; H10 9.06 12.64 8.20; H11 8.77 11.78 9.73; H12 10.16 11.35 8.72; H13 6.87 12.16 7.48; H14 6.27 10.48 7.42; H15 6.53 11.28 8.99; H16 8.72 11.59 6.13; H17 8.16 9.90 6.04; H18 9.81 10.26 6.59"}, {"state": "HfCl₄", "formula": "HfCl₄", "bonded_neighbours_Å": {"Hf1": "Cl5 2.30, Cl4 2.30, Cl2 2.30, Cl3 2.30"}, "bader_charges_e": {"Hf1": 2.39, "Cl5": -0.6}}]}, "run_times": ["r²SCAN+rVV10 relaxation in our DFT code, with the learned potential PET-MAD choosing the steps, 24 runs (115 to 133 atoms): 49 to 256 s each on 16 vCPUs (AMD EPYC, AMD EPYC 9755, Intel Xeon).", "r²SCAN+rVV10 single point in our DFT code, with a search for lower electronic states, 24 runs (115 to 133 atoms): 109 to 387 s each on 16 vCPUs (AMD EPYC, AMD EPYC 9755, Intel Xeon).", "search for low forms with the learned potential PET-MAD and D3(BJ), 4 runs (115 to 133 atoms): 2,435 to 2,936 s each on 16 vCPUs (AMD EPYC, Intel Xeon).", "search for low forms with the learned potential PET-MAD and D3(BJ), 3 runs (115 to 120 atoms): 1,703 to 2,134 s each on 32 vCPUs (AMD EPYC, Intel Xeon).", "rev-vdW-DF2 single point in our DFT code, with a search for lower electronic states, 4 runs (115 to 133 atoms): 59 to 175 s each on 16 vCPUs (AMD EPYC, AMD EPYC 9755, Intel Xeon).", "RPBE single point in our DFT code, with a search for lower electronic states, 4 runs (115 to 133 atoms): 42 to 152 s each on 16 vCPUs (AMD EPYC, AMD EPYC 9755, Intel Xeon).", "HSE06-D3(BJ) single point in our DFT code, with a search for lower electronic states (120 atoms): 22 s on one H100.", "ωB97M-V single point in our DFT code, with a search for lower electronic states (120 atoms): 77 s on one H100.", "HSE06-D3(BJ) single point in our DFT code, with a search for lower electronic states, 2 runs (115 to 133 atoms): 547 to 1,027 s each on 16 vCPUs (AMD EPYC).", "a run of our DFT code that needed more memory (133 atoms): 905 s on 16 vCPUs (AMD EPYC).", "ωB97M-V single point in our DFT code, with a search for lower electronic states (133 atoms): 4,240 s on 32 vCPUs (AMD EPYC 9755).", "search for a molecule's low forms with the learned potential OrbMol-v2, 3 runs (5 to 18 atoms): 9 to 48 s each on 8 vCPUs (AMD EPYC, Intel Xeon).", "r²SCAN+rVV10 relaxation of a molecule in our DFT code, with the learned potential OrbMol-v2 choosing the steps, 3 runs (5 to 18 atoms): 17 to 116 s each on 16 vCPUs (AMD EPYC, Intel Xeon).", "r²SCAN+rVV10 single point of a molecule in our DFT code, with a search for lower electronic states, 2 runs (5 to 13 atoms): 40 to 41 s each on 8 vCPUs (AMD EPYC).", "rev-vdW-DF2 single point of a molecule in our DFT code, with a search for lower electronic states, 2 runs (5 to 13 atoms): 22 to 23 s each on 8 vCPUs (AMD EPYC).", "RPBE single point of a molecule in our DFT code, with a search for lower electronic states, 2 runs (5 to 13 atoms): 11 to 12 s each on 8 vCPUs (AMD EPYC).", "HSE06-D3(BJ) single point of a molecule in our DFT code, with a search for lower electronic states (13 atoms): 30 s on 8 vCPUs (AMD EPYC).", "ωB97M-V single point of a molecule in our DFT code, with a search for lower electronic states (13 atoms): 89 s on 8 vCPUs (AMD EPYC).", "HSE06-D3(BJ) single point in our DFT code, with a search for lower electronic states (115 atoms): 23 s on one H200.", "ωB97M-V single point in our DFT code, with a search for lower electronic states (115 atoms): 60 s on one H200.", "r²SCAN+rVV10 single point of a molecule in our DFT code, with a search for lower electronic states (18 atoms): 65 s on 16 vCPUs (AMD EPYC).", "rev-vdW-DF2 single point of a molecule in our DFT code, with a search for lower electronic states (18 atoms): 32 s on 16 vCPUs (AMD EPYC).", "RPBE single point of a molecule in our DFT code, with a search for lower electronic states (18 atoms): 19 s on 16 vCPUs (AMD EPYC).", "HSE06-D3(BJ) single point of a molecule in our DFT code, with a search for lower electronic states (18 atoms): 63 s on 16 vCPUs (AMD EPYC).", "ωB97M-V single point of a molecule in our DFT code, with a search for lower electronic states (18 atoms): 194 s on 16 vCPUs (Intel Xeon).", "HSE06-D3(BJ) single point of a molecule in our DFT code, with a search for lower electronic states (5 atoms): 12 s on one H100.", "ωB97M-V single point of a molecule in our DFT code, with a search for lower electronic states (5 atoms): 16 s on one H200.", "ωB97M-V single point in our DFT code, with a search for lower electronic states (115 atoms): 2,744 s on 16 vCPUs (AMD EPYC)."]}